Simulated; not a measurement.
{"formula": "Ba2ZrTe4", "space_group": "P2_1/m", "property": "orbital make-up of the electronic states", "method": {"name": "r²SCAN+rVV10, with Löwdin's projections of the states", "program": "our DFT code", "known_error": "In our tests on 61 crystals, our DFT code and VASP agreed within 0.05 eV on a centre and 1 point on a share nine times in ten, but another choice of orbitals often changes a share by 10 to 60% of itself, and typically moves a centre by 0.1 eV, or by 0.3 for an early metal's d and 0.7 for a metal's p."}, "notes": ["Our DFT code projects the states on free atoms' orbitals, made orthogonal by Löwdin's method, and our own script averages over energy, so counts and shares are approximate.", "A shell's centre is the mean energy of the middle 80% of its filled states, over all its element's atoms, and its marks are the means around their 10% and 90% points. Its count includes its share of the bonds, so a formally empty shell has one too.", "Energies are from the valence-band top, and states are counted down to −17 eV. A shell may have gaps between its marks, so its centre is a mean and needn't be a level. Weight in a distant band can pull a mark far out, and the centre too.", "The shares of the highest filled and the lowest empty state are means over any states that are degenerate with them. Those within 0.3 eV can differ, since a flatter band nearby can outweigh that state.", "The rest of the states lies in shells that aren't named, such as most elements' outer s, or in no orbital, as between the atoms. Most metals' empty p shells aren't projected on, so their neighbours' counts and shares take in part of that weight.", "The empty d shell of Ba is projected on for the shares, and not for the counts.", "The d shell of Ba is wide enough to take in part of the neighbours' states, so its weight in the filled states can be too high.", "These states are calculated without spin–orbit coupling, which would split Ba 5p and Te 5p.", "The remaining notes are on the crystal's structure and ground state.", "The gap in r²SCAN+rVV10 is typically 20 to 30% too narrow, by our tests."], "values": {"filled_shells": {"Ba 5p": {"electrons_per_atom": 6.0, "centre_eV": -13.12, "lower_mark_eV": -13.3, "upper_mark_eV": -12.8}, "Zr 4d": {"electrons_per_atom": 2.9, "centre_eV": null, "lower_mark_eV": null, "upper_mark_eV": -0.9}, "Te 5s": {"electrons_per_atom": 1.8, "centre_eV": -9.99, "lower_mark_eV": -10.4, "upper_mark_eV": -9.4}, "Te 5p": {"electrons_per_atom": 4.9, "centre_eV": -1.6, "lower_mark_eV": -2.7, "upper_mark_eV": -0.6}}, "shares_within_0.3_eV_of_the_valence_band_top_percent": {"Te 5p": 82, "Zr 4d": 8, "Ba 5d": 7, "Te 5s": 1, "the rest": 2}, "shares_within_0.3_eV_of_the_conduction_band_bottom_percent": {"Zr 4d": 47, "Ba 5d": 34, "Te 5p": 11, "Te 5s": 1, "the rest": 7}, "shares_of_the_highest_filled_state_percent": {"Te 5p": 89, "Zr 4d": 5, "Ba 5d": 3, "Te 5s": 1, "the rest": 2}, "shares_of_the_lowest_empty_state_percent": {"Ba 5d": 54, "Zr 4d": 29, "Te 5p": 7, "Te 5s": 3, "the rest": 7}}, "structure": {"cell": {"a": 7.853, "b": 7.705, "c": 9.707, "beta": 108.26}, "sites": [["Ba", "2e", 0.2182, 0.25, 0.0505], ["Ba", "2e", 0.2607, 0.25, 0.5677], ["Zr", "2e", 0.7722, 0.25, 0.1981], ["Te", "2e", 0.5738, 0.25, 0.3831], ["Te", "2e", 0.5918, 0.25, 0.9088], ["Te", "4f", 0.0156, 0.5132, 0.2641]], "relaxed_in": "r²SCAN+rVV10", "starting_structure": "a calculated one from the Alexandria database"}, "ground_state": {"method": "r²SCAN+rVV10", "program": "our DFT code", "energy_above_hull_meV_per_atom": 90, "magnetic_order": "none"}, "notes_on_the_results": {"notes": ["Part of Zr 4d lies far down, among the s bands, which pull its lower mark down to −5.9 eV, and can pull its centre too, which comes out at −1.80 eV, so neither is given as a value.", "The highest energy at which Ba 5p holds most of the states is −12.96 eV, and the next band begins 2.25 eV above that."]}, "run_times": {"this_property": ["Our DFT code, r²SCAN+rVV10 single point with density of states, 2 runs (14 atoms, 48 k-points, 384-point k-mesh for the density of states): 55 to 74 s each on 16 vCPUs (AMD EPYC).", "Of these, the runs added for the analysis of the shells (methods run: r²SCAN+rVV10) used 15 vCPU-minutes.", "Of these, the runs added for the analysis of the band edges (methods run: r²SCAN+rVV10) used 20 vCPU-minutes.", "A calculation may also rest on runs that weren't added for it."]}}